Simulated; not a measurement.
{"formula": "CuTi3Sn2(PO4)6", "space_group": "P1", "property": "relaxed structure and formation energy", "method": {"name": "r²SCAN+U (U = 3 eV on Cu and 1.4 eV on Ti)", "program": "dft", "known_error": "On oxides, oxysalts and halides of mono- and divalent Cu in our tests, each left out of the fit of its elements' energies, it missed measured formation enthalpies by 0.02 eV per atom on average. Its competing phases and elements may have used any of our builds. Put on one zero, their energies agreed within 0.13 meV per atom in nine of ten, but about one magnetic run in fifty ended in another state."}, "notes": ["DFT took every step of the relaxation. No distortion of lower symmetry was looked for, except any that an order of spins or orbitals brings, so the crystal may be unstable against one.", "The values with spin–orbit coupling rest on a further run, with no atom moved and the spins started along c. All the others leave it out.", "The hull is built from a list of measured and predicted phases of these elements, in the same method. Most of those were relaxed by a learned potential and then loosely by DFT, which in a few left the potential's cell as it was.", "The energies of the metals with a U, and of O₂, F₂ and Cl₂, each have a shift that is fitted to measured formation enthalpies.", "A label such as Ti1 counts that element's sites, in the structure's order.", "The formation energy is relative to Cu's fitted energy, Ti's fitted energy, grey Sn, black P (measured enthalpies usually start from red P or else from white P, which lies higher) and O₂'s fitted energy.", "In our tests on ten oxides and oxychlorides of divalent Cu, the gap in r²SCAN with a U missed measured ones by 0.4 eV on average, and was from 1.0 too narrow to 0.4 too wide.", "r²SCAN+U can choose the wrong magnetic order, or give one to a crystal that really has none.", "With a U, an order of the d orbitals can distort a crystal far more than it really does."], "caution": "Some of these results are doubtful; see the notes after them.", "structure": {"cell": {"a": 8.285, "b": 8.362, "c": 9.075, "alpha": 62.86, "beta": 63.93, "gamma": 60.35}, "sites": [["Cu", "1a", 0, 0, 0], ["Ti", "1a", 0.3234, 0.3017, 0.0754], ["Ti", "1a", 0.5316, 0.5096, 0.4563], ["Ti", "1a", 0.8351, 0.8094, 0.5497], ["Sn", "1a", 0.1453, 0.1265, 0.6], ["Sn", "1a", 0.708, 0.6644, 0.9674], ["P", "1a", 0.1435, 0.4104, 0.7645], ["P", "1a", 0.2131, 0.905, 0.2625], ["P", "1a", 0.4363, 0.685, 0.7637], ["P", "1a", 0.6395, 0.2029, 0.2625], ["P", "1a", 0.7064, 0.1154, 0.7745], ["P", "1a", 0.9276, 0.6151, 0.2586], ["O", "1a", 0.047, 0.8838, 0.4348], ["O", "1a", 0.1322, 0.4662, 0.2142], ["O", "1a", 0.1558, 0.4138, 0.9253], ["O", "1a", 0.157, 0.2115, 0.7852], ["O", "1a", 0.1867, 0.872, 0.1253], ["O", "1a", 0.2137, 0.1064, 0.2112], ["O", "1a", 0.2369, 0.8493, 0.7831], ["O", "1a", 0.2911, 0.4734, 0.6021], ["O", "1a", 0.4033, 0.7537, 0.3046], ["O", "1a", 0.4376, 0.5051, 0.9195], ["O", "1a", 0.4921, 0.19, 0.2134], ["O", "1a", 0.4986, 0.6486, 0.5935], ["O", "1a", 0.5273, 0.1332, 0.9269], ["O", "1a", 0.5442, 0.3838, 0.318], ["O", "1a", 0.5892, 0.7533, 0.7483], ["O", "1a", 0.6713, 0.2672, 0.6057], ["O", "1a", 0.6723, 0.0254, 0.4282], ["O", "1a", 0.7797, 0.9147, 0.7508], ["O", "1a", 0.7813, 0.5222, 0.3161], ["O", "1a", 0.8225, 0.2057, 0.1195], ["O", "1a", 0.8725, 0.1241, 0.8056], ["O", "1a", 0.8852, 0.7961, 0.1095], ["O", "1a", 0.9086, 0.6545, 0.4199], ["O", "1a", 0.9402, 0.5635, 0.7427]], "relaxed_in": "r²SCAN+U (U = 3 eV on Cu and 1.4 eV on Ti)", "before_relaxation": {"source": "a calculated one from the Materials Project", "space_group": "R3", "cell": {"a": 8.654, "c": 22.498}, "sites": [["Cu", "3a", 0, 0, 0], ["Ti", "3a", 0, 0, 0.1979], ["Ti", "3a", 0, 0, 0.496], ["Ti", "3a", 0, 0, 0.7039], ["Sn", "3a", 0, 0, 0.3468], ["Sn", "3a", 0, 0, 0.8604], ["P", "9b", 0.0001, 0.2894, 0.0966], ["P", "9b", 0.0481, 0.6691, 0.265], ["O", "9b", 0.0043, 0.8173, 0.5418], ["O", "9b", 0.0237, 0.1883, 0.7604], ["O", "9b", 0.0256, 0.2138, 0.04], ["O", "9b", 0.0304, 0.8402, 0.261], ["O", "9b", 0.1543, 0.6837, 0.3219], ["O", "9b", 0.1562, 0.4706, 0.8207], ["O", "9b", 0.1647, 0.4801, 0.1056], ["O", "9b", 0.1655, 0.6952, 0.5989]]}}, "values": {"formation_energy_eV_per_atom": -2.523, "energy_above_hull_meV_per_atom": 39, "band_gap_eV": 2.22, "gap_is_direct": false, "least_direct_gap_eV": 2.24, "density_g_per_cm3": 3.6, "volume_Å3_per_atom": 12.98, "magnetic_order": "ferromagnetic", "kind_of_order_is_decided_in_this_method": false, "net_moment_μB_per_formula_unit": 1.0, "formation_energy_with_spin_orbit_eV_per_atom": -2.522, "band_gap_with_spin_orbit_eV": 2.22, "dimensions_of_bonding": 3, "is_polar": true, "nearest_neighbours_Å": {"P–O": 1.5, "Ti–O": 1.84, "Cu–O": 1.9, "Sn–O": 2.14}, "neighbours": {"Cu": "6 O (4 at 1.90 to 2.05 and 2 at 2.35 to 2.39 Å) [CuO₆ octahedron, uneven bonds, angles 71 to 107°]", "Ti1 and Ti2": "6 O at 1.89 to 2.01 Å [TiO₆ octahedron, angles 86 to 93°]", "Ti3": "6 O (3 at 1.84 to 1.85 and 3 at 2.08 to 2.15 Å) [TiO₆ octahedron, uneven bonds, angles 73 to 103°]", "Sn1": "3 O (1 at 2.14, 1 at 2.15 and 1 at 2.21 Å) [distorted SnO₃ trigonal pyramid]", "Sn2": "3 O (1 at 2.25 and 2 at 2.26 Å) [SnO₃, with angles of 68, 69 and 70°]", "P1, P2, P3, P4, P5 and P6": "4 O at 1.50 to 1.57 Å", "O1, O2, O3, O6, O8, O9, O10, O11, O12, O13, O14, O16, O17, O19 and O23": "1 P at 1.51 to 1.57 Å and 1 Ti at 1.84 to 2.01 Å (P–O–Ti 144 to 159°)", "O4 and O7": "1 P at 1.54 Å, 1 Sn at 2.14 to 2.15 Å and 1 Cu at 2.35 to 2.39 Å", "O5, O20 and O22": "1 P at 1.50 to 1.51 Å and 1 Cu at 1.90 to 2.02 Å (P–O–Cu 126 to 135°)", "O15, O18 and O24": "1 P at 1.56 Å, 1 Ti at 2.08 to 2.15 Å and 1 Sn at 2.25 to 2.26 Å", "O21": "1 P at 1.56 Å, 1 Cu at 2.05 Å and 1 Sn at 2.21 Å"}, "shortest_distances_of_other_pairs_Å": {"Cu–Sn": 3.11, "Ti–Sn": 3.24}, "lowest_mixture_of_other_formulas": [{"formula": "Ti4Sn(PO4)6", "space_group": "R-3", "share_of_atoms": 0.729, "formation_energy_eV_per_atom": -2.755, "structure_is_by_analogy": true}, {"formula": "Sn5(PO4)6", "space_group": "R-3", "share_of_atoms": 0.243, "formation_energy_eV_per_atom": -2.275, "structure_is_by_analogy": true}, {"formula": "Cu", "share_of_atoms": 0.028}], "energy_above_that_mixture_meV_per_atom": 39}, "notes_on_the_results": {"notes": ["The crystal's relaxation began in space group R3 with 36 atoms in the primitive cell, and didn't keep that symmetry.", "Through its 6 O, Cu shares a face with 1 Sn, and corners with 6 P. Through their 6 O, Ti1 and Ti2 each share corners with 6 P. Through its 6 O, Ti3 shares a face with 1 Sn, and corners with 6 P. Through its 3 O, Sn1 shares a face with 1 Cu, and corners with 3 P. Through its 3 O, Sn2 shares a face with 1 Ti, and corners with 3 P. Through their 4 O, P1, P3 and P5 each share corners with 1 Cu, 3 Ti and 2 Sn. Through their 4 O, P2, P4 and P6 each share corners with 1 Cu and 3 Ti.", "No other structure of this formula was found to lie lower.", "The lowest calculated mixture of competing phases rests on the fitted energy of Cu, with which that metal's compounds are usually off by 0.1 eV for each of its atoms, and seldom by over 0.3. Alloys and other metal-rich compounds of Cu are left out in r²SCAN+U, and one of them might lower the mixture.", "The magnetic order is undecided, since the lowest states are too close to rank with confidence. The spins lie 8.3 Å or more apart and hardly couple, so they would be paramagnetic at all but the lowest temperatures.", "The gap depends on the order: in r²SCAN+U and on the same k-points, another state, with opposed spins and no net moment, has a gap that is 0.05 eV wider.", "Occupations of the d shells' natural orbitals, out of 1 for each spin, with U = 3 eV on Cu and 1.4 eV on Ti: Cu, majority 1.00 × 3, 0.99 × 2 and minority 1.00 × 3, 0.99, 0.23; Ti3, 0.27, 0.26, 0.18, 0.17, 0.15 in both spins; Ti2, 0.27, 0.26, 0.17, 0.16 × 2 in both spins; Ti1, 0.27, 0.26, 0.17, 0.16 × 2 in both spins.", "The electrons with a U may settle in several states, and this is the lowest that a search found in this cell. The orbitals with a U have less symmetry than the starting structure, and the atoms were free to follow.", "The band gap is indirect, from the zone-boundary point k = (0.5, 0.5, 0) to Γ. Both edges of the gap belong to the minority spin. The least direct gap within one spin lies at the zone-boundary point k = (0, 0.5, 0.5). Here k is in the reciprocal axes of the conventional cell."]}, "run_times": {"relaxation_and_ground_state": ["The learned potential PET-MAD, first guess at the structure, which DFT may not use (36 atoms): 16 s on 4 vCPUs (AMD EPYC).", "r²SCAN+U single point, 2 runs (36 atoms, 25 k-points, spin-polarised): 37 to 39 s each on 16 vCPUs (AMD EPYC).", "r²SCAN+U search for the lowest filling of the orbitals, 6 runs (36 atoms, spin-polarised, light settings): from 61 s (8 k-points) to 6.1 min (9 k-points) on 4 vCPUs (AMD EPYC), summing to 21 min.", "r²SCAN+U single point, 50 runs: from 9 s (36 atoms, 3×3×3 k-mesh, light settings) to 3.0 min (72 atoms, 40 k-points, spin-polarised) on 16 vCPUs, summing to 38 min.", "r²SCAN+U relaxation, 5 runs (36 atoms, spin-polarised): from 53 s (3×3×3 k-mesh, 5 steps) to 86 s (25 k-points, 8 steps) on 16 vCPUs (AMD EPYC), summing to 5.8 min.", "r²SCAN+U single point with band energies, 4 runs (36 atoms, spin-polarised): from 44 s (3×3×3 k-mesh, bands at 17 k-points) to 2.7 min (80 k-points, bands at 121 k-points) on 16 vCPUs (AMD EPYC), summing to 7.0 min.", "r²SCAN+U+SOC single point with band energies (36 atoms, 3×3×3 k-mesh, bands at 17 k-points): 1.9 min on 16 vCPUs (AMD EPYC).", "Together these used 16 vCPU-hours."]}}